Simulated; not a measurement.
{"formula": "V2RuGe", "space_group": "Ama2", "property": "Mössbauer parameters", "of": {"nucleus": "99Ru"}, "method": {"name": "r²SCAN", "program": "dft", "known_error": "In our tests its isomer shifts missed 11 measured ones by 0.06 mm/s on average, of a range of 1.9."}, "notes": ["The parameters are for atoms at rest. Velocities are for the γ ray of 89.4 keV. The coupling is eQVzz, for the excited level's tabulated quadrupole moment Q of +231 mb (Stone, IAEA, INDC(NDS)-0833, 2021).", "The hyperfine field rests on the calculated magnetic order, leaves out its orbital and dipolar parts, which can be as large, and isn't given as a value. In our tests on two oxides, with parallel spins, it was 0.9 and 2.9 times the measured one.", "The isomer shift is against Ru metal, from the density at the nucleus by a straight line that is fitted to the measured shifts of 11 sites. Four of those are complex ions, which we calculated in salts of our own choice. We haven't compared this nucleus's calculated couplings with measured ones.", "The gradients are those of the magnetic state, whose order, uneven filling of the orbitals or slight distortion can give a site a gradient or an asymmetry that the structure's symmetry forbids."], "caution": "The crystal's structure or ground state is in some doubt; see the notes after the results.", "structure": {"cell": {"a": 4.673, "b": 6.759, "c": 6.72}, "sites": [["V", "4a", 0, 0, 0], ["V", "4b", 0.25, 0.1169, 0.3761], ["Ru", "4b", 0.25, 0.3686, 0.1237], ["Ge", "4b", 0.25, 0.251, 0.7464]], "relaxed_in": "r²SCAN", "starting_structure": "a calculated one, made by putting other elements into a structure from the Materials Project or the Crystallography Open Database and relaxing it with the learned potential PET-OMat"}, "values": {"sites": {"Ru": {"isomer_shift_mm_per_s": -0.24, "quadrupole_coupling_mm_per_s": 0.45, "Vzz_1e21_V_per_m2": 5.76, "asymmetry": 0.23, "Vzz_axis": "towards a neighbouring V", "contact_hyperfine_field_T": null}}}, "ground_state": {"method": "r²SCAN", "program": "dft", "energy_above_hull_meV_per_atom": 14, "magnetic_order": "antiferromagnetic", "kind_of_order_is_decided_in_this_method": false}, "notes_on_the_results": {"notes": ["At Ru the calculation gives a contact hyperfine field of zero.", "By Löwdin's projections, Ru's d orbitals hold 7.41 electrons, and dxy + dx²−y² − (dxz + dyz)/2 − dz² is +0.09, with z along the axis of Vzz. These counts move charge from anions to cations, so they compare only between sites with like neighbours, and to about 0.03 electron. A positive imbalance makes Vzz more positive, but uneven p orbitals, which aren't counted, often outweigh it.", "The remaining notes are on the crystal's structure and ground state.", "The magnetic order is undecided, since the lowest states are too close to rank with confidence. DFT often gives a metal weak moments that the real one lacks, so this one's may not be real."]}, "run_times": {"this_property": ["r²SCAN single point with electric field gradients, 2 runs (8 atoms, spin-polarised): 2.9 min (1,764 k-points) and 5.8 min (3,456 k-points) on 16 vCPUs (AMD EPYC).", "r²SCAN single point (8 atoms, 864 k-points, spin-polarised): 1.9 min on 16 vCPUs (AMD EPYC).", "Together these used 2.8 vCPU-hours."]}}